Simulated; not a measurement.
{"formula": "La2Ni3PdP4", "space_group": "P-4m2", "property": "electric field gradients and quadrupole couplings", "method": {"name": "r²SCAN", "program": "our DFT code", "known_error": "In our tests on 74 crystals, 83 quadrupole couplings of various elements lay typically 10% from the measured ones, and within 25% four times in five, though small ones can be far off."}, "notes": ["The gradients are for atoms at rest. Vzz is the tensor's principal value of largest size. A coupling is the size of eQVzz/h, for the isotope's tabulated quadrupole moment Q (Stone, IAEA, INDC(NDS)-0833, 2021). A site's number counts its element's sites in the structure's order."], "caution": "Some of these results are doubtful; see the notes after them.", "values": {"sites": {"La": {"Vzz_1e21_V_per_m2": -1.15, "asymmetry": 0.44, "Vzz_axis": "along c (towards a neighbouring Ni)", "isotope": "139La", "quadrupole_coupling_size_MHz": 5.73, "highest_NQR_line_MHz": 1.2}, "Ni1": {"Vzz_1e21_V_per_m2": 1.3, "asymmetry": 0.0, "isotope": "61Ni", "quadrupole_coupling_size_MHz": 5.1, "highest_NQR_line_MHz": 2.55}, "Ni2": {"Vzz_1e21_V_per_m2": -0.45, "asymmetry": 0.27, "isotope": "61Ni", "quadrupole_coupling_size_MHz": 1.76, "highest_NQR_line_MHz": 0.889}, "Pd": {"Vzz_1e21_V_per_m2": null}, "P1": {"Vzz_1e21_V_per_m2": -5.23, "asymmetry": 0.0}, "P2": {"Vzz_1e21_V_per_m2": -5.28, "asymmetry": 0.0}, "P3": {"Vzz_1e21_V_per_m2": 1.34, "asymmetry": 0.39}}}, "structure": {"cell": {"a": 4.158, "c": 9.287}, "sites": [["La", "2g", 0, 0.5, 0.2568], ["Ni", "1a", 0, 0, 0], ["Ni", "2g", 0, 0.5, 0.6068], ["Pd", "1b", 0.5, 0.5, 0], ["P", "1c", 0.5, 0.5, 0.5], ["P", "1d", 0, 0, 0.5], ["P", "2g", 0, 0.5, 0.8623]], "relaxed_in": "r²SCAN", "starting_structure": "a calculated one from the Alexandria database"}, "ground_state": {"method": "r²SCAN", "program": "our DFT code", "energy_above_hull_meV_per_atom": 20, "magnetic_order": "none"}, "notes_on_the_results": {"notes": ["In 10²¹ V/m², Vzz comes out as +1.7 (asymmetry 0.00) at Pd. That isn't given as a value, since it's what is left of large parts that cancel, on which our codes have disagreed.", "The gradient at Ni1 and Ni2 is less sure than the known error says. In our repeats of gradients over 0.3 × 10²¹ V/m² that passed our other checks, our DFT code's and VASP's sizes differed by over a quarter at 17 of 48 sites of Ni and 12 of 44 of Ir, against 4% of all others.", "At Ni1, Ni2, P1, P2 and P3, a coarser mesh of k-points may change the gradient by up to a quarter, or by 0.04 × 10²¹ V/m² where it is small."]}, "run_times": {"this_property": ["Our DFT code, r²SCAN single point with electric field gradients (10 atoms, 2,352 k-points): 32 s on 16 vCPUs (AMD EPYC).", "Our DFT code, r²SCAN single point with electric field gradients (10 atoms, 1,152 k-points): 63 s on 4 vCPUs (AMD EPYC).", "Together these used 13 vCPU-minutes."]}}